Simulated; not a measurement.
{"formula": "RbKNiH6", "space_group": "P3m1", "property": "electric field gradients and quadrupole couplings", "method": {"name": "r²SCAN+rVV10", "program": "our DFT code", "known_error": "In our tests on 74 crystals, 83 quadrupole couplings of various elements lay typically 10% from the measured ones, and within 25% four times in five, though small ones can be far off."}, "notes": ["The gradients are for atoms at rest. Vzz is the tensor's principal value of largest size. A coupling is the size of eQVzz/h, for the isotope's tabulated quadrupole moment Q (Stone, IAEA, INDC(NDS)-0833, 2021). A site's number counts its element's sites in the structure's order.", "The gradient at Ni is less sure than the known error says. In our repeats of gradients over 0.3 × 10²¹ V/m² that passed our other checks, our DFT code's and VASP's sizes differed by over a quarter at 17 of 48 sites of Ni and 12 of 44 of Ir, against 4% of all others.", "Our tests had no ²H.", "The remaining notes are on the crystal's structure and ground state.", "The gap in r²SCAN+rVV10 is typically 20 to 30% too narrow, by our tests."], "caution": "The crystal's structure or ground state is in some doubt; see the notes after the results.", "structure": {"cell": {"a": 5.408, "c": 4.835}, "sites": [["Rb", "1a", 0, 0, 0], ["K", "1b", "1/3", "2/3", 0.4311], ["Ni", "1c", "2/3", "1/3", 0.6712], ["H", "3d", 0.5366, 0.4634, 0.8513], ["H", "3d", 0.7983, 0.2017, 0.4938]], "relaxed_in": "r²SCAN+rVV10", "starting_structure": "a calculated one from the Alexandria database"}, "values": {"sites": {"Rb": {"Vzz_1e21_V_per_m2": 2.75, "asymmetry": 0.0, "isotope": "87Rb", "quadrupole_coupling_size_MHz": 8.87, "highest_NQR_line_MHz": 4.44}, "K": {"Vzz_1e21_V_per_m2": 2.69, "asymmetry": 0.0, "Vzz_axis": "along c", "isotope": "39K", "quadrupole_coupling_size_MHz": 3.92, "highest_NQR_line_MHz": 1.96}, "Ni": {"Vzz_1e21_V_per_m2": -0.75, "asymmetry": 0.0, "isotope": "61Ni", "quadrupole_coupling_size_MHz": 2.94, "highest_NQR_line_MHz": 1.47}, "H1": {"Vzz_1e21_V_per_m2": 1.19, "asymmetry": 0.08, "isotope": "2H", "quadrupole_coupling_size_MHz": 0.082, "highest_NQR_line_MHz": 0.063}, "H2": {"Vzz_1e21_V_per_m2": 1.2, "asymmetry": 0.12, "isotope": "2H", "quadrupole_coupling_size_MHz": 0.083, "highest_NQR_line_MHz": 0.064}}}, "ground_state": {"method": "r²SCAN+rVV10", "program": "our DFT code", "energy_above_hull_meV_per_atom": 46, "magnetic_order": "none"}, "notes_on_the_results": {"notes": ["The remaining notes are on the crystal's structure and ground state.", "The crystal's strongest bonds, judged by their lengths, formed layers before its relaxation, and now form a three-dimensional network."]}, "run_times": {"this_property": ["Our DFT code, r²SCAN+rVV10 single point with electric field gradients (9 atoms, 384 k-points): 18 s on 4 vCPUs (Intel Xeon)."]}}